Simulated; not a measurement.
{"formula": "LuFeC2", "space_group": "Amm2", "property": "plasma frequency and Fermi velocity", "method": {"name": "r²SCAN", "program": "The DFT code and BoltzTraP2 26.3.1", "known_error": "In our tests on 28 metals, its plasma frequencies missed the measured ones by 13% in the median and were mostly too high, most of all in the magnets Fe and FeSn, at 1.7 and 2.6 times the measured."}, "notes": ["BoltzTraP2 interpolated the bands from 704 irreducible k-points. The sums over the Fermi surface are at 300 K, without spin–orbit coupling. The plasma frequency is Drude's, unscreened. All electrons are taken to have one mean free path λ, which isn't calculated. Correlations that make electrons heavier are left out.", "These are the figures of the magnetic order that is given, and can change much with that order.", "The remaining notes are on the crystal's structure and ground state.", "r²SCAN puts the magnetic metals Cr, Fe and Co too low in energy beside many of their compounds, so one that has been made can seem unstable, most of all where that element is among its competing phases.", "r²SCAN can give a metal moments that are too large, or that the real one lacks, and can choose the wrong order."], "caution": "The crystal's structure or ground state is in some doubt; see the notes after the results.", "structure": {"cell": {"a": 3.462, "b": 4.506, "c": 5.921}, "sites": [["Lu", "2a", 0, 0, 0], ["Fe", "2b", 0.5, 0, 0.3989], ["C", "4e", 0.5, 0.1562, 0.7081]], "relaxed_in": "r²SCAN", "starting_structure": "a calculated one from the Materials Project"}, "values": {"plasma_frequency_eV": 3.33, "rms_fermi_velocity_1e5_m_per_s": 3.44, "resistivity_times_mean_free_path_1e-16_ohm_m2": 17.3, "lowest_plasma_frequency_eV": 2.41, "highest_plasma_frequency_eV": 4.2, "resistivity_times_mean_free_path_along_best_axis_1e-16_ohm_m2": 12.3, "resistivity_times_mean_free_path_along_worst_axis_1e-16_ohm_m2": 26.4, "spin_polarisation_of_current_percent": 4}, "ground_state": {"method": "r²SCAN", "program": "dft", "energy_above_hull_meV_per_atom": 48, "magnetic_order": "ferromagnetic", "kind_of_order_is_decided_in_this_method": false}, "notes_on_the_results": {"notes": ["The plasma frequency is 4.20 eV along a, 3.12 along b and 2.41 along c, with a root mean square of 3.33.", "The resistivity times λ is 12.3 × 10⁻¹⁶ Ω m² along a, 18.3 along b and 26.4 along c, with a harmonic mean of 17.3.", "The mean plasma frequency is 2.40 eV for the majority spin and 2.31 eV for the minority spin, which add in squares. In these sums the two spins have 0.10 and 0.32 states per eV and atom, with root-mean-square velocities of 5.16 and 2.72 × 10⁵ m/s. With one relaxation time, the current's spin polarisation is 4%, in favour of the majority spin.", "The remaining notes are on the crystal's structure and ground state.", "The magnetic order is undecided, since the lowest states are too close to rank with confidence."]}, "run_times": {"this_property": ["r²SCAN single point with band energies, 3 runs (4 atoms, 5,184 k-points, spin-polarised): from 26 s (bands at 256 k-points) to 36 s (bands at 704 k-points) on 16 vCPUs (AMD EPYC), summing to 89 s.", "BoltzTraP2, band interpolation and Boltzmann transport, 2 runs (4 atoms, 4 bands): 6 s (256 irreducible k-points) and 6 s (704 irreducible k-points) on 4 vCPUs (AMD EPYC).", "Together these used 25 vCPU-minutes."]}}